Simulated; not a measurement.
{"formula": "CoSe", "space_group": "P4/nmm", "property": "effective masses", "method": {"name": "HSE06 without spin–orbit coupling or phonons, as the bare bands' conductivity masses, averaged over each edge's carriers at 300 K", "program": "dft"}, "notes": ["Holes at 300 K, from the DFT code's levels in HSE06, without spin–orbit coupling, which isn't set up here for magnets. The sums are on a k-mesh of 41,216 points, which is filled where there are carriers. HSE06's levels were found at 433 distinct points, and give a gap of 0.06 eV.", "HSE06 can open a false gap in a magnetic chalcogenide, pnictide or intermetallic compound of V, Cr, Fe, Co or Ni that is really a metal, or make a real gap far too wide: in one of our tests three times the measured one.", "The remaining notes are on the crystal's structure and ground state.", "Without a U, r²SCAN+rVV10 can turn an insulating sulfide or selenide with moments into a metal, as r²SCAN did GaV₄S₈ in our tests, though most such metals had no gap in HSE06 either.", "r²SCAN+rVV10 can give a metal moments that are too large, or that the real one lacks, and can choose the wrong order.", "r²SCAN puts the magnetic metals Cr, Fe and Co too low in energy beside many of their compounds, so this crystal's energy above the hull may be too high."], "caution": "Some of these results are doubtful; see the notes after them.", "structure": {"origin_choice": 2, "cell": {"a": 3.672, "c": 5.451}, "sites": [["Co", "2a", 0.75, 0.25, 0], ["Se", "2c", 0.25, 0.25, 0.2668]], "relaxed_in": "r²SCAN+rVV10", "starting_structure": "a calculated one from the Open Quantum Materials Database"}, "values": {"electron_mass_mₑ": 1.6, "electron_mass_in_the_lightest_direction_mₑ": 1.2, "electron_mass_in_the_heaviest_direction_mₑ": 4.4, "electron_density_of_states_mass_mₑ": 2.8, "effective_density_of_conduction_states_at_300_K_per_cm3": 1.2e+20, "hole_mass_mₑ": 0.25, "hole_mass_in_the_lightest_direction_mₑ": 0.22, "hole_mass_in_the_heaviest_direction_mₑ": 0.34, "hole_density_of_states_mass_mₑ": 0.28, "effective_density_of_valence_states_at_300_K_per_cm3": 3.8e+18}, "ground_state": {"method": "r²SCAN+rVV10", "program": "dft", "energy_above_hull_meV_per_atom": 106, "magnetic_order": "antiferromagnetic"}, "notes_on_the_results": {"notes": ["Electrons at 300 K, from the DFT code's levels in HSE06, without spin–orbit coupling, which isn't set up here for magnets. The sums are on a k-mesh of 2,592 points, which is filled where there are carriers. HSE06's levels were found at 544 distinct points, and give a gap of 0.06 eV.", "Over all their valleys, the conductivity mass is 1.25 mₑ in the ab plane and 4.40 along c, with a harmonic mean of 1.64. The density-of-states mass is 2.79 mₑ, and so the complexity factor is 2.2, which is that mass over the conductivity mass's harmonic mean in all three directions, both unrounded, to the power 3/2. Among the calculated states within 0.1 eV of the edge, the next band of its spin lies at least 0.66 eV higher at the same wavevector.", "The magnetic cell is twice as large as the crystal's primitive cell. That folds the bands, so the next band can be the same one, brought from another wavevector.", "In these bands the largest site moment is 2.22 μB, against r²SCAN+rVV10's 1.59 μB. The masses are averaged over any magnetic domains, with the moments held in their order, which a real crystal may have lost at 300 K.", "The least direct gap is only 0.22 eV. Light masses often go nearly as that gap, and then share HSE06's error in it. Their mean at 300 K can be well above the mass at the edge itself.", "Over all their valleys, the conductivity mass is 0.22 mₑ in the ab plane and 0.34 along c, with a harmonic mean of 0.25. The density-of-states mass is 0.28 mₑ, and so the complexity factor is 1.2, which is that mass over the conductivity mass's harmonic mean in all three directions, both unrounded, to the power 3/2. Among the calculated states within 0.1 eV of the edge, the next band of its spin lies at least 2.02 eV lower at the same wavevector.", "The remaining notes are on the crystal's structure and ground state.", "Another structure of this formula, one built by analogy with a form of MnSe, in space group F-43m, lies 73 meV per atom below the crystal.", "Another structure of this formula, one from the Materials Project in space group P6_3/mmc, lies 40 meV per atom below the crystal."], "on_the_method": {"known_error": "We have no test on magnets or on so narrow a gap, and in our tests on 15 crystals without moments and with gaps over 1 eV, HSE06's electron masses were typically 10% from the measured ones, while holes' are less sure."}}, "run_times": {"this_property": ["HSE06 single point with band energies, 120 runs (8 atoms, 128 k-points, spin-polarised): from 7.3 min (bands at 1 k-point) to 15 min (bands at 9 k-points) on 16 vCPUs (AMD EPYC), summing to 20 h.", "PBEsol+U single point, 2 runs (8 atoms, 16 k-points, spin-polarised): 5 s each on 4 vCPUs (AMD EPYC).", "PBEsol+U search for the lowest filling of the orbitals (8 atoms, 16 k-points, spin-polarised, light settings): 44 s on 4 vCPUs (AMD EPYC).", "Together these used 328 vCPU-hours."]}}